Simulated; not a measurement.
{"formula": "CuGaO2", "space_group": "R-3m", "property": "surface energy and band edges", "of": {"face": "(1 1 -2 0)", "termination": "CuGaO2, with CuGaO2 at 1.48 Å beneath it as cut"}, "method": {"name": "r²SCAN on a slab, with HSE06 for the band edges that are marked so", "program": "dft", "known_error": "In our tests on ten faces, ionisation energies were on average 0.4 eV off in HSE06 and 0.8 in r²SCAN, and up to 1.1 and 1.7 too low (MgO), and seven faces' affinities 0.3 and 0.4 eV off on average, and up to 0.9 and 1.2; the surface energy is untested."}, "notes": ["The band edges are the crystal's own, and leave out the face's states in the gap.", "The cut breaks 13.6 Ga–O (1.99 Å) bonds per nm², for the two new faces together.", "The slab is bare and stoichiometric. A learned potential (PET-OMat) chose its cut and starting positions, from which r²SCAN relaxed it, with its middle held. A reconstruction may have been missed.", "The remaining notes are on the crystal's structure and ground state.", "r²SCAN puts Cu's and Ag's filled d levels too high, so such a compound's gap is typically 0.8 to 1.5 eV too narrow, and can close."], "structure": {"cell": {"a": 2.966, "c": 17.148}, "sites": [["Cu", "3a", 0, 0, 0], ["Ga", "3b", 0, 0, 0.5], ["O", "6c", 0, 0, 0.1079]], "relaxed_in": "r²SCAN", "starting_structure": "a calculated one from the Materials Project", "slab": {"atoms": 44, "thickness_A": 16.3, "surface_cell": {"a": 5.14, "b": 5.97, "gamma": 73.3}}}, "values": {"surface_energy_J_per_m2": 1.2, "ionisation_energy_eV": 4.76, "electron_affinity_eV": 3.46, "ionisation_energy_hse06_eV": 5.42, "electron_affinity_hse06_eV": 2.97, "gap_at_face_eV": 1.1, "empty_surface_states_below_conduction_bottom_eV": 0.2, "tensile_surface_stress_averaged_over_directions_N_per_m": 1.1, "outer_atoms_move_out_from_slab_middle_A": {"Cu": -0.09, "Ga": -0.19, "O": 0.03}}, "ground_state": {"method": "r²SCAN", "program": "dft", "energy_above_hull_meV_per_atom": 0, "magnetic_order": "none"}, "run_times": {"this_property": ["The learned potential PET-OMat, first guess at the structure, which DFT may not use (4 atoms): 10 s on 4 vCPUs (AMD EPYC).", "The learned potential PET-OMat, screening and relaxations of candidate slabs, 3 runs (at most 128 atoms): from 23 s (1 face) to 3.6 min (12 faces) on 16 vCPUs (AMD EPYC), summing to 5.7 min.", "r²SCAN relaxation in a fixed cell, 6 runs (cell with vacuum): from 27 s (28 atoms, 12 k-points, 5 steps) to 2.1 min (80 atoms, 9 k-points, 4 steps) on 16 vCPUs, summing to 6.4 min.", "r²SCAN single point, 6 runs: from 8 s (4 atoms, 280 k-points) to 61 s (24 atoms, 28 k-points, cell with vacuum) on 4 vCPUs (Intel Xeon), summing to 3.1 min.", "r²SCAN single point, 6 runs (cell with vacuum): from 13 s (28 atoms, 30 k-points) to 85 s (44 atoms, 30 k-points) on 16 vCPUs, summing to 3.8 min.", "r²SCAN single point with band energies, 3 runs (cell with vacuum): from 29 s (36 atoms, 28 k-points, bands at 43 k-points) to 3.3 min (80 atoms, 12 k-points, bands at 29 k-points) on 16 vCPUs (AMD EPYC), summing to 4.6 min.", "r²SCAN single point with band energies, 2 runs (4 atoms, bands at 1 k-point): 6 s (196 k-points) and 7 s (432 k-points) on 4 vCPUs (Intel Xeon).", "HSE06 single point with band energies (4 atoms, 432 k-points, bands at 2 k-points): 17 s on 16 vCPUs (AMD EPYC).", "HSE06 single point, 3 runs (cell with vacuum): from 96 s (24 atoms, 15 k-points) to 18 min (56 atoms, 6 k-points) on 16 vCPUs, summing to 22 min.", "Together these used 12 vCPU-hours.", "These runs were for 3 cuts of its faces together."]}}